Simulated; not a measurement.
{"formula": "Bi2O3", "space_group": "P2_1/c", "property": "point defect", "of": {"defect": "Cl on O's site", "site": ["O", "4e", 0.265, 0.5478, 0.373]}, "method": {"name": "HSE06 supercell at one k-point, with the atoms held where r²SCAN left them after a search in PBEsol, and corrected for its size", "program": "VASP 6.6.1, with our DFT code for the band gap and the permittivities, and pydefect 0.10.1 for the correction", "known_error": "Twenty donors' levels were 0.13 eV from measured ones on average, but the eight deeper than 0.1 eV were 0.3 off and the worst 1.2."}, "notes": ["Only the nearest neighbours are listed, so longer bonds may be left out.", "In such a compound of Bi, HSE06's gap may be too wide as well as too narrow, and the levels' depths err with it.", "The remaining notes are on the crystal's structure and ground state.", "With spin–orbit coupling a gap in r²SCAN is usually too narrow, so it needn't be nearer the real one than the gap without."], "values": {"host_band_gap_eV": 3.37, "stable_charges": [1, -1], "transition_levels": [{"charges": "+1/-1", "above_valence_band_eV": 2.76, "below_conduction_band_eV": 0.61}]}, "structure": {"cell": {"a": 5.869, "b": 8.224, "c": 7.514, "beta": 112.92}, "sites": [["Bi", "4e", 0.0239, 0.1822, 0.3624], ["Bi", "4e", 0.4588, 0.5418, 0.723], ["O", "4e", 0.2321, 0.5287, 0.991], ["O", "4e", 0.265, 0.5478, 0.373], ["O", "4e", 0.2771, 0.1964, 0.2086]], "relaxed_in": "r²SCAN", "starting_structure": "a measured one from the Crystallography Open Database"}, "ground_state": {"method": "r²SCAN", "program": "our DFT code", "energy_above_hull_meV_per_atom": 0, "magnetic_order": "none"}, "notes_on_the_results": {"notes": ["Charges from +1 to −1 were calculated, in a supercell of 60 atoms whose images lie 10.1 Å apart. There, at one mean-value k-point, away from Γ, VASP relaxed eleven defect structures with PBEsol, and then, with r²SCAN, the best at each charge that the defect held. A relaxation stops, often at its first step in the second functional, once it is predicted to gain under 4 meV more in the first or 8 meV in the second, and that gain is counted. One that runs out of steps may have up to 50 meV left. The size correction (after Kumagai and Oba) uses a static permittivity of 22 to 42 by axis. Of three sites it is on the one that is lowest at a charge of +1, by 0.13 and 0.21 eV in PBEsol. Its other charges were started only there, and on another site its levels may differ.", "VASP then ran HSE06 on four of the defect's structures and on the perfect cell, with the atoms held. Those are the states that were stable in r²SCAN or might become so, and the hybrid hasn't tested any other charge. The valence-band top is the perfect cell's highest level, moved by r²SCAN's step from its k-point to the true top, and the gap of 3.4 eV is HSE06's by our DFT code. These values leave out spin–orbit coupling, which narrows the ground state's gap by 0.28 eV.", "As the Fermi level rises through the gap, the defect's charge goes from +1 to −1. (+1/−1) lies 2.76 eV above the valence-band top and 0.61 eV below the conduction-band bottom. It takes more than one electron at once (negative U), and there the charge 0 lies 0.23 eV higher.", "Counting from the valence-band top, the study from r²SCAN's energies, in the same gap, has (+1/−1) at 2.73 eV.", "At a charge of +1, it has 4 Bi at 2.71 to 3.14 Å and 6 O at 3.06 to 3.18 Å, where O had 4 Bi at 2.15 to 3.31 Å and 6 O at 2.79 to 3.24 Å, and lies 0.4 Å off the site. At a charge of −1, it has 6 Bi at 2.69 to 3.25 Å and 4 O at 2.96 to 3.16 Å, where O had 3 Bi at 2.15 to 2.43 Å and 3 O at 3.15 to 3.20 Å, and lies 0.8 Å off the site.", "The remaining notes are on the crystal's structure and ground state.", "Without spin–orbit coupling, a wide gap in r²SCAN of an oxide of Bi is typically within about 10% of the measured edge of absorption."]}, "run_times": {"this_property": ["Our DFT code, r²SCAN single point (20 atoms, 36 k-points): 8 s on 4 vCPUs (Intel Xeon).", "Our DFT code, HSE06 single point with band energies (20 atoms, 36 k-points, bands at 4 k-points): 87 s on 16 vCPUs (AMD EPYC).", "Our DFT code, r²SCAN single point with band energies (20 atoms, 60 k-points, bands at 4 k-points): 14 s on 4 vCPUs (Intel Xeon).", "Our DFT code, r²SCAN DFPT Γ-point phonons, permittivity and Born charges with their ground state (20 atoms, 48 k-points, 48-point k-mesh for the density and further k-points of its own for the field's response): 55 s on 16 vCPUs (AMD EPYC).", "pydefect, finite-size charge corrections, 17 runs: 2 to 4 s each on 4 vCPUs, summing to 43 s.", "Its runs, timed or not, include those on the perfect crystal, and the semilocal search for the defect's structures."]}}